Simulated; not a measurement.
{"formula": "Tl3CeSe3", "space_group": "P2_1/m", "property": "orbital make-up of the electronic states", "method": {"name": "r²SCAN+rVV10, with Löwdin's projections of the states", "program": "our DFT code", "known_error": "In our tests on 61 crystals, our DFT code and VASP agreed within 0.05 eV on a centre and 1 point on a share nine times in ten, but another choice of orbitals often changes a share by 10 to 60% of itself, and typically moves a centre by 0.1 eV, or by 0.3 for an early metal's d and 0.7 for a metal's p."}, "notes": ["Our DFT code projects the states on free atoms' orbitals, made orthogonal by Löwdin's method, and our own script averages over energy, so counts and shares are approximate.", "A shell's centre is the mean energy of the middle 80% of its filled states, over all its element's atoms, and its marks are the means around their 10% and 90% points. Its count includes its share of the bonds, so a formally empty shell has one too.", "Energies are from the valence-band top, and states are counted down to −12 eV, or −17 for Tl 6s, Tl 6p, Ce 5d and Se 4p. A shell may have gaps between its marks, so its centre is a mean and needn't be a level. Weight in a distant band can pull a mark far out, and the centre too.", "The shares of the highest filled and the lowest empty state are means over any states that are degenerate with them. Those within 0.3 eV can differ, since a flatter band nearby can outweigh that state.", "The rest of the states lies in shells that aren't named, such as most elements' outer s, or in no orbital, as between the atoms. Most metals' empty p shells aren't projected on, so their neighbours' counts and shares take in part of that weight.", "The d shell of Ce is wide enough to take in part of the neighbours' states, so its weight in the filled states can be too high.", "These states are calculated without spin–orbit coupling, which would split Ce 4f, Se 4p and Tl 6p, and could mix or swap the make-up of the band edges.", "The remaining notes are on the crystal's structure and ground state.", "r²SCAN leaves the 4f electron of trivalent Ce at the Fermi level, which can make an insulator a metal. A partly filled 4f shell has several states in r²SCAN, and a calculation can end in one that is up to 0.1 eV per atom above the lowest.", "The ground state's band edges weren't searched for again with spin–orbit coupling, so its gap with that may be too wide. The ground state's two gaps alone don't show whether spin–orbit coupling has inverted the bands.", "Beside the open 4f shell of trivalent Ce, Eu or Yb, the gap in r²SCAN+rVV10 usually opens at the 4f levels, and was 4 to 8 times too narrow in our tests on five oxides.", "With spin–orbit coupling a gap in r²SCAN+rVV10 is usually too narrow, unless the bands are inverted, so it needn't be nearer the real one than the gap without.", "r²SCAN+rVV10 can choose the wrong magnetic order, or give one to a crystal that really has none."], "caution": "The crystal's structure or ground state is in some doubt; see the notes after the results.", "structure": {"cell": {"a": 8.857, "b": 4.348, "c": 12.281, "beta": 100.75}, "sites": [["Tl", "2e", 0.0925, 0.25, 0.3489], ["Tl", "2e", 0.1996, 0.25, 0.8522], ["Tl", "2e", 0.6807, 0.25, 0.8914], ["Ce", "2e", 0.6059, 0.25, 0.3817], ["Se", "2e", 0.165, 0.25, 0.6015], ["Se", "2e", 0.6281, 0.25, 0.6273], ["Se", "2e", 0.5618, 0.25, 0.1396]], "relaxed_in": "r²SCAN+rVV10", "starting_structure": "a calculated one from the Alexandria database"}, "values": {"filled_shells": {"Tl 6s": {"electrons_per_atom": 1.8, "centre_eV": -5.61, "lower_mark_eV": -7.1, "upper_mark_eV": -2.0}, "Tl 6p": {"electrons_per_atom": 1.0, "centre_eV": null, "lower_mark_eV": null, "upper_mark_eV": -2.0}, "Ce 5d": {"electrons_per_atom": 1.8, "centre_eV": null, "lower_mark_eV": null, "upper_mark_eV": -2.0}, "Ce 4f": {"electrons_per_atom": 1.2, "centre_eV": -0.25, "lower_mark_eV": -2.1, "upper_mark_eV": 0.0}, "Se 4p": {"electrons_per_atom": 4.5, "centre_eV": -2.77, "lower_mark_eV": -5.1, "upper_mark_eV": -1.8}}, "shares_within_0.3_eV_of_the_valence_band_top_percent": {"Ce 4f": 99, "Tl 6p": 1}, "shares_within_0.3_eV_of_the_conduction_band_bottom_percent": {"Tl 6p": 75, "Ce 4f": 6, "Se 4p": 4, "Tl 6s": 4, "Ce 5d": 1, "the rest": 10}, "shares_of_the_highest_filled_state_percent": {"Ce 4f": 99}, "shares_of_the_lowest_empty_state_percent": {"Tl 6p": 76, "Ce 4f": 8, "Tl 6s": 3, "Se 4p": 2, "the rest": 10}}, "ground_state": {"method": "r²SCAN+rVV10", "program": "our DFT code", "energy_above_hull_meV_per_atom": 13, "magnetic_order": "antiferromagnetic", "kind_of_order_is_decided_in_this_method": false}, "notes_on_the_results": {"notes": ["Part of Tl 6p lies far down, among the s bands, which pull its lower mark down to −12.4 eV, and can pull its centre too, which comes out at −4.25 eV, so neither is given as a value.", "Part of Ce 5d lies far down, among the s bands, which pull its lower mark down to −12.0 eV, and can pull its centre too, which comes out at −3.92 eV, so neither is given as a value.", "The remaining notes are on the crystal's structure and ground state.", "The crystal's relaxation moved far from the starting structure.", "The magnetic order is undecided, since the states that were compared may fill their orbitals differently."]}, "run_times": {"this_property": ["Our DFT code, r²SCAN+rVV10 single point with density of states (28 atoms, 63 k-points, 260-point k-mesh for the density of states, spin-polarised): 28 min on 16 vCPUs (Intel Xeon)."]}}